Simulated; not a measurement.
{"formula": "C18H48GeSi4", "space_group": "R3", "property": "orbital make-up of the electronic states", "method": {"name": "r²SCAN+rVV10, with Löwdin's projections of the states", "program": "our DFT code", "known_error": "In our tests on 61 crystals, our DFT code and VASP agreed within 0.05 eV on a centre and 1 point on a share nine times in ten, but another choice of orbitals often changes a share by 10 to 60% of itself, and typically moves a centre by 0.1 eV, or by 0.3 for an early metal's d and 0.7 for a metal's p."}, "notes": ["Our DFT code projects the states on free atoms' orbitals, made orthogonal by Löwdin's method, and our own script averages over energy, so counts and shares are approximate.", "A shell's centre is the mean energy of the middle 80% of its filled states, over all its element's atoms, and its marks are the means around their 10% and 90% points. Its count includes its share of the bonds, so a formally empty shell has one too.", "The shares of the highest filled and the lowest empty state are means over any states that are degenerate with them. Those within 0.3 eV can differ, since a flatter band nearby can outweigh that state.", "The remaining notes are on the crystal's structure and ground state.", "In a crystal of molecules, the gap in r²SCAN+rVV10 was typically 35 to 45% narrower than by G₀W₀ in our tests."], "caution": "Some of these results are doubtful; see the notes after them.", "structure": {"cell": {"a": 14.268, "c": 10.678}, "sites": [["Ge", "3a", 0, 0, -0.0027], ["Si", "3a", 0, 0, 0.2229], ["Si", "9b", 0.0598, 0.8864, 0.3083], ["C", "9b", 0.0229, 0.1422, 0.9378], ["C", "9b", 0.0281, 0.8661, 0.4805], ["C", "9b", 0.0515, 0.2622, 0.2898], ["C", "9b", 0.055, 0.1662, 0.8002], ["C", "9b", 0.0856, 0.6717, 0.9036], ["C", "9b", 0.1833, 0.4387, 0.6316], ["H", "9b", -0.0062, 0.1051, 0.7386], ["H", "9b", -0.008, 0.4299, 0.999], ["H", "9b", 0.0147, 0.7483, 0.138], ["H", "9b", 0.0088, 0.642, 0.9535], ["H", "9b", 0.0401, 0.2753, 0.1915], ["H", "9b", 0.0385, 0.8681, 0.7794], ["H", "9b", 0.0554, 0.9422, 0.53], ["H", "9b", 0.0689, 0.8261, 0.5223], ["H", "9b", 0.0635, 0.2443, 0.7737], ["H", "9b", 0.0896, 0.2028, 0.9951], ["H", "9b", 0.1057, 0.4118, 1.0028], ["H", "9b", 0.1045, 0.3715, 0.6028], ["H", "9b", 0.1309, 0.7598, 0.9125], ["H", "9b", 0.1854, 0.1267, 0.4972], ["H", "9b", 0.194, 0.4287, 0.7309], ["H", "9b", 0.185, 0.7547, 0.5807]], "relaxed_in": "r²SCAN+rVV10", "starting_structure": "a measured one from the Crystallography Open Database"}, "values": {"filled_shells": {"Ge 4s": {"electrons_per_atom": 1.1, "centre_eV": -7.17, "lower_mark_eV": -11.6, "upper_mark_eV": -3.4}, "Ge 4p": {"electrons_per_atom": 2.2, "centre_eV": null, "lower_mark_eV": null, "upper_mark_eV": -0.1}, "Si 3p": {"electrons_per_atom": 2.3, "centre_eV": null, "lower_mark_eV": null, "upper_mark_eV": -0.1}, "C 2p": {"electrons_per_atom": 3.5, "centre_eV": -3.93, "lower_mark_eV": -6.6, "upper_mark_eV": -1.5}, "H 1s": {"electrons_per_atom": 0.7, "centre_eV": -5.02, "lower_mark_eV": -11.3, "upper_mark_eV": -2.3}}, "shares_within_0.3_eV_of_the_valence_band_top_percent": {"Si 3p": 45, "C 2p": 29, "Ge 4p": 12, "H 1s": 9, "the rest": 4}, "shares_within_0.3_eV_of_the_conduction_band_bottom_percent": {"H 1s": 24, "Si 3p": 22, "C 2p": 8, "Ge 4p": 6, "Ge 4s": 4, "the rest": 36}, "shares_of_the_highest_filled_state_percent": {"Si 3p": 50, "C 2p": 32, "H 1s": 10, "Ge 4p": 4, "the rest": 4}, "shares_of_the_lowest_empty_state_percent": {"H 1s": 42, "C 2p": 7, "Si 3p": 4, "Ge 4p": 2, "the rest": 44}}, "ground_state": {"method": "r²SCAN+rVV10", "program": "our DFT code", "energy_above_hull_meV_per_atom": 71, "magnetic_order": "none"}, "notes_on_the_results": {"notes": ["Part of Ge 4p lies far down, among the s bands, which pull its lower mark down to −10.4 eV, and can pull its centre too, which comes out at −2.24 eV, so neither is given as a value.", "Part of Si 3p lies far down, among the s bands, which pull its lower mark down to −9.8 eV, and can pull its centre too, which comes out at −2.41 eV, so neither is given as a value.", "Energies are from the valence-band top, and states are counted down to −12 eV, or −17 for Ge 4s, Ge 4p, Si 3p and C 2p. A shell may have gaps between its marks, so its centre is a mean and needn't be a level. Weight in a distant band can pull a mark far out, and the centre too.", "The rest of the states lies in shells that aren't named, such as most elements' outer s, or in no orbital, as between the atoms. At the lowest empty state it is so large that the named shells are a poor description."]}, "run_times": {"this_property": ["Our DFT code, r²SCAN+rVV10 single point with density of states (71 atoms, 3×3×3 k-mesh, 7×7×7 k-mesh for the density of states): 88 s on 16 vCPUs (AMD EPYC)."]}}